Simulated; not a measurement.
{"formula": "K2Zn3SiAs4", "space_group": "C222", "property": "relaxed structure and formation energy", "method": {"name": "r²SCAN", "program": "dft", "known_error": "On compounds other than oxides and halides in our tests, it missed measured formation enthalpies by 0.06 eV per atom and volumes by 1.6% on average. Its competing phases and elements may have used any of our builds. Put on one zero, their energies agreed within 0.13 meV per atom in nine of ten, but about one magnetic run in fifty ended in another state."}, "notes": ["A learned potential took the relaxation's first steps, and DFT finished it. No distortion of lower symmetry was looked for, except any that an order of spins or orbitals brings, so the crystal may be unstable against one.", "The hull is built from a list of measured and predicted phases of these elements, in the same method. Most of those were relaxed by a learned potential and then loosely by DFT, which in a few left the potential's cell as it was.", "A label such as Zn1 counts that element's sites, in the structure's order.", "Our list of phases has no other structure of this formula, so none was compared.", "The relaxed crystal is itself among the listed phases, one from the Materials Project."], "caution": "Some of these results are doubtful; see the notes after them.", "structure": {"cell": {"a": 5.713, "b": 14.348, "c": 5.692}, "sites": [["K", "4k", 0.25, 0.25, 0.2471], ["Zn", "2a", 0, 0, 0], ["Zn", "2b", 0, 0.5, 0], ["Zn", "2c", 0.5, 0, 0.5], ["Si", "2d", 0, 0, 0.5], ["As", "8l", 0.234, 0.1051, 0.7339]], "relaxed_in": "r²SCAN", "before_relaxation": {"source": "a calculated one from the Materials Project", "space_group": "C222", "cell": {"a": 5.783, "b": 14.515, "c": 5.776}, "sites": [["K", "4k", 0.25, 0.25, 0.2515], ["Zn", "2a", 0, 0, 0], ["Zn", "2b", 0, 0.5, 0], ["Zn", "2c", 0.5, 0, 0.5], ["Si", "2d", 0, 0, 0.5], ["As", "8l", 0.2328, 0.1056, 0.7331]]}}, "values": {"formation_energy_eV_per_atom": -0.446, "energy_above_hull_meV_per_atom": 30, "cohesive_energy_eV_per_atom": 2.67, "band_gap_eV": 0.59, "gap_is_direct": true, "least_direct_gap_eV": 0.59, "density_g_per_cm3": 4.29, "volume_Å3_per_atom": 23.33, "magnetic_order": "none", "dimensions_of_bonding": 3, "is_polar": false, "nearest_neighbours_Å": {"Si–As": 2.41, "Zn–As": 2.52, "K–As": 3.46}, "neighbours": {"K": "8 As at 3.46 to 3.61 Å [KAs₈ cube]", "Zn1": "4 As at 2.52 Å, 2 Si at 2.85 Å and 2 Zn at 2.86 Å [ZnAs₄ tetrahedron, angles 106 to 116°]", "Zn2": "4 As at 2.62 Å and 4 Zn (2 at 2.85 and 2 at 2.86 Å) [ZnAs₄ tetrahedron]", "Zn3": "4 As at 2.52 Å, 2 Zn at 2.85 Å and 2 Si at 2.86 Å [ZnAs₄ tetrahedron, angles 106 to 116°]", "Si": "4 As at 2.41 Å and 4 Zn (2 at 2.85 and 2 at 2.86 Å) [SiAs₄ tetrahedron, angles 103 to 113°]", "As": "1 Si at 2.41 Å, 3 Zn (2 at 2.52 and 1 at 2.62 Å) and 4 K at 3.46 to 3.61 Å"}, "lowest_mixture_of_other_formulas": [{"formula": "KZnAs", "space_group": "P6_3/mmc", "share_of_atoms": 0.6, "formation_energy_eV_per_atom": -0.606, "structure_is_from": "the Materials Project"}, {"formula": "ZnSiAs2", "space_group": "I-42d", "share_of_atoms": 0.4, "formation_energy_eV_per_atom": -0.279, "structure_is_from": "the Materials Project"}], "energy_above_that_mixture_meV_per_atom": 30}, "notes_on_the_results": {"notes": ["With a gap as narrow as this crystal's, r²SCAN can put the wrong valley lowest, as it does in Ge.", "Through their 4 As, Zn1 and Zn3 each share edges with 2 Zn and 2 Si, and corners with 4 Zn (Zn–As–Zn 106°). Through its 4 As, Zn2 shares edges with 4 Zn, and corners with 4 Si. Through its 4 As, Si shares edges with 4 Zn, and corners with 4 Zn. That count leaves out K.", "The formation energy is relative to bcc K, hcp Zn, diamond Si and black As (not its usual form).", "No moments survive from a start with parallel spins.", "The band gap is direct, at Γ. The valence bands are as high at the zone-boundary point k = (0, 1, 0), to within 0.01 eV. Here k is in the reciprocal axes of the conventional cell.", "At its size, the gap in r²SCAN is typically 20 to 40% too narrow, by our tests, and can be under half the real one."]}, "run_times": {"relaxation_and_ground_state": ["r²SCAN single point, 3 runs (10 atoms): from 10 s (36 k-points, spin-polarised) to 27 s (160 k-points) on 4 vCPUs, summing to 51 s.", "r²SCAN relaxation (10 atoms, 72 k-points, 5 steps): 28 s on 4 vCPUs (Intel Xeon Platinum 8488C).", "r²SCAN single point with band energies, 4 runs (10 atoms, 120 k-points): from 15 s (bands at 30 k-points) to 31 s (bands at 22 k-points) on 4 vCPUs, summing to 92 s.", "Together these used 11 vCPU-minutes."]}}